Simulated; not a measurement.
{"material": "amorphous SiO₂/largely crystalline HfO₂ with an oxide layer of 75% Gd and 25% Zr", "family": "dipole layers between amorphous silica and largely crystalline hafnia", "design": {"dopant": "Zr", "codopant": "Gd", "share": 75}, "added_cations_1e14_per_cm2": {"Gd": 5.44, "Zr": 1.81}, "method": "Learned potentials made this structure. NEP89 quenched the two films, and PET-MAD relaxed them, and then, with every mass set to 25 u, melted the middle of the stack at 5000 K, held it at 3200 K for 4.5 ps, cooled it to 1400 K in 9 ps and then to 100 K, and relaxed it. r²SCAN in VASP at 420 eV (PAW, Γ point, dipole correction) then relaxed it for up to 12 steps, towards 0.12 eV/Å. Atoms tagged 0 stayed where the potentials put them, and those tagged 2 moved as one body. A threshold shift is the vacuum step of a blank, which is the same stack with a layer of HfO₂, less this stack's. The learned potential is poor for open 4f shells, so it melted Y in place of Gd, and only the DFT relaxation tells the two apart. There Gd is trivalent, with its 4f electrons held in the core, so their levels are left out of the gap. Our DFT code has no PAW file of Eu, Gd or Yb with 4f in the core, so VASP calculated these cells. The undoped ones are our DFT code's.", "check_against_measurements": "This method missed its check: for six elements, differences between mean shifts were 0.32 V off, where 0.25 was allowed and predicting no change gives 0.44. That supports a large change's direction, and not its size. The other quantities are unchecked. Measured with Gd alone, in other stacks: about −0.35 V from a cap of unknown dose, though +0.11 V without the gate's silicon overlayer (Caraveo-Frescas et al., Applied Physics Letters, 2012). No measured shift was compared for Zr.", "limits": "There is no silicon channel, gate metal or fixed charge, and the layer was put at the interface by hand. The potentials have no explicit long-range electrostatics. PET-MAD's energies favour large dipoles more than r²SCAN's do, so it probably exaggerates differences between layers. The slab's free faces can set its gap. The melt's height is fixed by an assumed volume for each oxide, which the added thickness mostly repeats.", "note": "This is one small glass. Its step scatters from glass to glass by 0.6 to 1.2 V, depending on the layer, so only the mean of many is a prediction. A state's shares are of its weight inside VASP's PAW spheres, and another division would give other shares.", "zero_of_the_shifts": "The blank only adds HfO₂ to HfO₂, which should shift nothing, yet its vacuum step lies 0.26 ± 0.05 V from that of the stack with no layer, for an unknown cause. So the zero of these shifts is unsure by about that much, and those from the blank were mostly more negative than the measured ones. This layer's mean shift is negative from the blank and positive from the stack with no layer, so the calculation doesn't show which way it moves a threshold.", "threshold_shift_of_all_cells_V": {"mean": -0.244, "standard_error": 0.07, "cells": 128, "mean_from_the_stack_with_no_layer": 0.021}, "r2SCAN": {"vacuum_step_hafnia_less_silica_eV": -0.831, "slab_gap_eV": 4.302, "highest_filled_state_shares": {"O": 0.95, "Si": 0.0, "Hf": 0.05, "Gd": 0.0, "Zr": 0.0}, "lowest_empty_state_shares": {"O": 0.19, "Si": 0.02, "Hf": 0.12, "Gd": 0.14, "Zr": 0.53}, "threshold_shift_V": -0.788, "largest_force_left_eV_per_angstrom": 0.054, "dopants": {"Gd": {"effective_coordination_number": 5.02, "oxygen_bond_angstrom": 2.251, "share_of_its_oxygens_on_Si": 0.48, "share_of_its_oxygens_on_Hf": 0.48}, "Zr": {"effective_coordination_number": 4.76, "oxygen_bond_angstrom": 2.053, "share_of_its_oxygens_on_Si": 0.22, "share_of_its_oxygens_on_Hf": 0.67}}, "Si_O_Si_bridges": 43, "oxygens_on_one_Si": 10, "O_O_bonds": 0}, "structure_from_the_learned_potentials": {"cell_angstrom": [10.5, 10.5, 30.0], "elements": "O O O O O O Si Si O Si Si O Si Si O O O Si O O O O O Si O Si O O O O O O Si O O Si Si Si O Si O O O O Si O O O Si O O Si Si Si O Si O O O Si O Si O O O Si O O O Si O O O Hf O Hf O O Hf O O O O O Hf Hf O O O O O O Hf O Hf O O O O Hf O O O O O O Hf Hf Hf Hf O O Hf O O O Hf Hf O O O Hf O O O Hf Hf Hf O Hf O O O Hf Hf O O Hf O O O O O Hf O Gd O O Zr O O Gd O O O Zr O O Gd O O Gd Gd Gd O", "tags": "010010110101110000001111100001100101110110010101000011100010001111111111211221122212122212112112111122211112121122222122212122222121121112112111111111111111111111111", "positions_angstrom": [[6.141, 8.973, 7.74], [1.372, 5.843, 12.156], [9.391, 1.949, 9.5], [10.166, 5.298, 6.694], [1.019, 7.845, 10.39], [6.963, 2.756, 8.853], [8.341, 3.201, 9.615], [4.352, 10.34, 13.328], [1.742, 6.793, 5.922], [4.738, 8.551, 10.72], [8.683, 5.002, 7.3], [8.58, 0.456, 11.544], [8.684, 3.791, 12.569], [2.381, 8.64, 14.486], [5.403, 3.307, 6.895], [3.148, 7.397, 8.099], [1.824, 9.548, 8.423], [3.17, 6.574, 6.694], [3.683, 3.306, 8.873], [4.172, 9.455, 9.49], [6.302, 8.701, 10.78], [8.249, 3.022, 13.938], [8.341, 5.347, 12.997], [3.888, 2.892, 10.44], [4.19, 7.025, 10.647], [0.199, 6.823, 6.445], [8.494, 9.266, 7.016], [4.538, 7.1, 5.966], [6.724, 8.22, 5.445], [5.032, 1.838, 10.736], [10.268, 3.771, 12.3], [7.877, 6.436, 7.079], [0.592, 8.653, 9.01], [2.481, 2.312, 11.092], [10.077, 9.801, 9.494], [9.077, 0.427, 10.032], [1.016, 7.416, 11.959], [8.96, 8.121, 13.665], [7.638, 0.006, 9.254], [6.902, 6.177, 12.922], [9.062, 7.403, 15.162], [3.407, 5.007, 6.946], [8.854, 4.558, 8.874], [0.398, 5.102, 14.533], [5.357, 8.448, 6.383], [6.067, 5.599, 14.175], [4.016, 9.436, 6.725], [1.356, 2.677, 18.483], [8.147, 7.855, 6.234], [7.968, 3.675, 6.615], [6.979, 1.038, 6.907], [7.304, 10.127, 7.728], [2.174, 1.98, 12.649], [5.048, 5.645, 10.436], [10.017, 7.718, 12.548], [4.506, 4.257, 7.862], [0.11, 7.644, 7.846], [5.345, 5.358, 8.775], [7.455, 7.735, 13.177], [3.329, 9.028, 8.174], [9.567, 7.525, 5.466], [6.842, 2.643, 7.243], [7.949, 3.398, 11.184], [0.808, 1.063, 12.923], [1.381, 9.896, 14.885], [0.207, 0.316, 14.247], [4.248, 4.386, 11.063], [3.869, 9.338, 14.504], [6.338, 5.892, 11.426], [0.931, 4.591, 13.106], [1.997, 8.278, 12.927], [4.21, 9.527, 11.942], [10.324, 3.631, 24.553], [4.549, 1.218, 16.999], [10.251, 7.864, 20.607], [10.322, 10.321, 23.028], [5.072, 9.203, 22.74], [6.954, 5.315, 20.848], [6.967, 4.209, 18.964], [5.072, 6.481, 22.541], [5.073, 3.951, 22.731], [6.82, 3.632, 24.55], [8.609, 2.883, 18.793], [8.572, 9.206, 22.735], [5.024, 1.543, 20.394], [6.822, 5.07, 23.021], [10.324, 6.437, 24.493], [10.32, 1.188, 24.505], [7.034, 4.459, 16.846], [1.571, 9.201, 22.736], [10.35, 5.324, 20.814], [3.202, 5.303, 20.764], [1.571, 7.729, 24.125], [3.386, 0.114, 20.792], [3.276, 9.29, 19.171], [8.573, 3.956, 22.739], [10.178, 4.609, 17.01], [3.127, 10.243, 17.276], [8.583, 5.449, 18.906], [6.814, 9.417, 19.226], [5.08, 1.23, 22.544], [8.572, 6.484, 22.538], [3.319, 8.877, 24.555], [6.74, 0.142, 20.884], [7.023, 7.982, 20.57], [1.565, 5.377, 18.775], [3.352, 4.194, 18.938], [1.572, 2.482, 24.13], [8.577, 6.685, 20.465], [5.071, 7.73, 24.128], [2.898, 2.026, 16.256], [5.273, 0.312, 18.782], [10.324, 5.068, 23.022], [3.323, 6.435, 24.497], [1.576, 6.478, 22.539], [10.32, 8.878, 24.552], [3.322, 10.315, 23.027], [10.353, 9.382, 19.291], [6.821, 6.438, 24.496], [6.822, 8.879, 24.554], [8.573, 1.236, 22.544], [1.518, 1.608, 20.468], [1.574, 3.949, 22.735], [1.552, 8.152, 18.836], [3.323, 3.629, 24.552], [3.323, 5.067, 23.022], [8.571, 7.734, 24.123], [5.074, 2.484, 24.126], [3.325, 1.187, 24.496], [8.542, 1.573, 20.407], [1.568, 1.229, 22.547], [7.311, 10.107, 16.414], [8.536, 8.164, 18.414], [6.822, 10.322, 23.029], [10.264, 4.115, 19.016], [10.333, 0.135, 20.928], [3.397, 4.724, 16.87], [8.572, 2.483, 24.13], [6.701, 2.667, 20.386], [5.065, 8.345, 18.801], [6.826, 1.189, 24.504], [3.28, 2.674, 20.424], [2.08, 3.453, 13.367], [1.586, 6.714, 20.396], [5.734, 2.087, 15.632], [7.435, 1.092, 14.765], [4.775, 2.702, 18.331], [9.3, 9.765, 14.114], [8.829, 8.918, 16.598], [3.408, 1.16, 13.314], [2.214, 7.442, 15.486], [5.088, 6.752, 20.386], [5.132, 5.162, 18.888], [10.458, 9.768, 17.199], [10.318, 1.314, 15.445], [1.41, 1.0, 17.022], [8.572, 0.089, 19.062], [3.212, 7.905, 20.678], [6.406, 0.301, 11.187], [10.325, 2.671, 20.618], [5.923, 0.266, 13.433], [8.753, 4.919, 15.482], [5.213, 4.291, 15.765], [1.545, 5.666, 16.441], [1.45, 0.214, 19.026]]}, "structure_after_r2SCAN": {"cell_angstrom": [10.5, 10.5, 30.0], "elements": "O O O O O O Si Si O Si Si O Si Si O O O Si O O O O O Si O Si O O O O O O Si O O Si Si Si O Si O O O O Si O O O Si O O Si Si Si O Si O O O Si O Si O O O Si O O O Si O O O Hf O Hf O O Hf O O O O O Hf Hf O O O O O O Hf O Hf O O O O Hf O O O O O O Hf Hf Hf Hf O O Hf O O O Hf Hf O O O Hf O O O Hf Hf Hf O Hf O O O Hf Hf O O Hf O O O O O Hf O Gd O O Zr O O Gd O O O Zr O O Gd O O Gd Gd Gd O", "tags": "010010110101110000001111100001100101110110010101000011100010001111111111211221122212122212112112111122211112121122222122212122222121121112112111111111111111111111111", "positions_angstrom": [[6.141, 8.973, 7.74], [1.37, 5.84, 12.124], [9.391, 1.949, 9.5], [10.166, 5.298, 6.694], [1.022, 7.829, 10.364], [6.963, 2.756, 8.853], [8.341, 3.198, 9.608], [4.313, 10.4, 13.304], [1.742, 6.793, 5.922], [4.746, 8.568, 10.723], [8.683, 5.002, 7.3], [8.607, 0.464, 11.544], [8.644, 3.819, 12.52], [2.325, 8.701, 14.418], [5.403, 3.307, 6.895], [3.148, 7.397, 8.099], [1.824, 9.548, 8.423], [3.17, 6.574, 6.694], [3.683, 3.306, 8.873], [4.172, 9.455, 9.49], [6.31, 8.718, 10.765], [8.163, 3.089, 13.889], [8.32, 5.388, 12.889], [3.843, 2.932, 10.449], [4.174, 7.052, 10.647], [0.199, 6.823, 6.445], [8.494, 9.266, 7.016], [4.538, 7.1, 5.966], [6.724, 8.22, 5.445], [4.989, 1.896, 10.784], [10.224, 3.779, 12.226], [7.877, 6.436, 7.079], [0.592, 8.653, 9.01], [2.417, 2.358, 11.05], [10.077, 9.801, 9.494], [9.084, 0.427, 10.03], [1.029, 7.414, 11.931], [8.924, 8.126, 13.584], [7.638, 0.006, 9.254], [6.883, 6.211, 12.828], [8.973, 7.396, 15.082], [3.407, 5.007, 6.946], [8.854, 4.558, 8.874], [0.277, 5.132, 14.454], [5.357, 8.448, 6.383], [6.052, 5.647, 14.092], [4.016, 9.436, 6.725], [1.143, 2.7, 18.363], [8.147, 7.855, 6.234], [7.968, 3.675, 6.615], [6.979, 1.038, 6.907], [7.304, 10.127, 7.728], [2.097, 2.001, 12.601], [5.014, 5.666, 10.413], [10.037, 7.721, 12.528], [4.506, 4.257, 7.862], [0.11, 7.644, 7.846], [5.345, 5.358, 8.775], [7.431, 7.762, 13.066], [3.329, 9.028, 8.174], [9.567, 7.525, 5.466], [6.842, 2.643, 7.243], [7.899, 3.38, 11.158], [0.74, 1.072, 12.832], [1.242, 9.898, 14.773], [0.072, 0.315, 14.12], [4.185, 4.434, 11.057], [3.796, 9.439, 14.5], [6.333, 5.896, 11.342], [0.866, 4.604, 13.064], [2.028, 8.305, 12.848], [4.229, 9.552, 11.937], [10.05, 3.697, 24.369], [4.285, 1.22, 16.85], [10.002, 7.909, 20.457], [10.048, 10.388, 22.843], [4.799, 9.269, 22.556], [6.722, 5.365, 20.673], [6.742, 4.248, 18.835], [4.798, 6.547, 22.357], [4.799, 4.018, 22.547], [6.546, 3.698, 24.366], [8.351, 2.903, 18.633], [8.298, 9.273, 22.551], [4.746, 1.572, 20.215], [6.548, 5.136, 22.837], [10.051, 6.504, 24.309], [10.046, 1.254, 24.32], [6.775, 4.47, 16.739], [1.298, 9.268, 22.552], [10.069, 5.373, 20.661], [2.929, 5.349, 20.609], [1.298, 7.795, 23.94], [3.133, 0.151, 20.607], [2.988, 9.308, 19.007], [8.299, 4.023, 22.554], [9.963, 4.575, 16.898], [2.858, 10.28, 17.149], [8.352, 5.485, 18.737], [6.551, 9.473, 19.03], [4.806, 1.297, 22.359], [8.298, 6.55, 22.354], [3.045, 8.944, 24.371], [6.469, 0.182, 20.7], [6.777, 8.027, 20.353], [1.29, 5.378, 18.677], [3.066, 4.193, 18.821], [1.298, 2.549, 23.945], [8.325, 6.742, 20.29], [4.798, 7.797, 23.943], [2.655, 2.027, 16.07], [5.057, 0.35, 18.598], [10.051, 5.134, 22.837], [3.049, 6.501, 24.312], [1.303, 6.545, 22.354], [10.047, 8.945, 24.368], [3.048, 10.382, 22.842], [10.097, 9.42, 19.15], [6.548, 6.504, 24.312], [6.549, 8.946, 24.369], [8.3, 1.302, 22.36], [1.259, 1.645, 20.31], [1.3, 4.016, 22.55], [1.269, 8.151, 18.635], [3.05, 3.695, 24.368], [3.049, 5.134, 22.838], [8.298, 7.8, 23.939], [4.8, 2.55, 23.942], [3.051, 1.253, 24.312], [8.269, 1.602, 20.239], [1.294, 1.296, 22.362], [7.062, 10.079, 16.385], [8.346, 8.168, 18.296], [6.549, 10.388, 22.844], [10.004, 4.144, 18.884], [10.06, 0.184, 20.761], [3.13, 4.751, 16.772], [8.299, 2.55, 23.946], [6.424, 2.691, 20.192], [4.78, 8.403, 18.616], [6.553, 1.255, 24.32], [3.005, 2.713, 20.334], [2.01, 3.463, 13.341], [1.306, 6.75, 20.241], [5.534, 2.136, 15.572], [7.337, 1.2, 14.843], [4.375, 2.649, 18.215], [9.198, 9.754, 14.018], [8.607, 8.905, 16.491], [3.346, 1.194, 13.246], [2.194, 7.485, 15.394], [4.827, 6.785, 20.185], [4.879, 5.1, 18.748], [10.193, 9.834, 17.06], [10.125, 1.327, 15.291], [1.171, 1.052, 16.897], [8.32, 0.11, 18.913], [2.912, 7.948, 20.498], [6.406, 0.352, 11.202], [10.058, 2.699, 20.444], [5.878, 0.332, 13.448], [8.526, 4.967, 15.396], [4.953, 4.342, 15.618], [1.312, 5.799, 16.387], [1.193, 0.223, 18.893]]}, "run_times": ["melt and quench of 2 cells with the learned potential PET-MAD, 64 runs (165 atoms): 2,067 to 12,737 s each on 4 vCPUs (AMD EPYC, Intel Xeon).", "r²SCAN relaxation in VASP, 128 runs (165 atoms): 1,001 to 4,158 s each on 16 vCPUs (AMD EPYC, Intel Xeon).", "HSE06 single point in VASP, 4 runs (165 atoms): 1,374 to 1,859 s each on 16 vCPUs (AMD EPYC, Intel Xeon)."]}